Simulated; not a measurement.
{"formula": "AgAuP3", "space_group": "C2/m", "property": "elastic stiffness", "method": {"name": "r²SCAN, from the stresses under strains of about 1% with the atoms relaxed, at 0 K", "program": "dft", "known_error": "In our tests of r²SCAN on semiconductors and insulators without moments, the bulk modulus was typically 6% from the measured one (167 crystals), and the shear modulus 4%, mostly too high (57)."}, "notes": ["The constants are the independent ones, in Voigt's notation, with x along a and y in the plane of a and b.", "The first three moduli are a polycrystal's, as Hill's means of Reuss's and Voigt's bounds, and they give the sound speeds and the Debye temperature. The hydrostatic bulk modulus is a single crystal's, in the limit of zero pressure. The minimum conductivity is Cahill's estimate of what vibrations alone would carry in the same solid fully disordered, at high temperature, and isn't the crystal's.", "An elastically stable crystal can still have unstable vibrations.", "The values leave out spin–orbit coupling."], "caution": "Some of these results are doubtful; see the notes after them.", "structure": {"cell": {"a": 5.829, "b": 14.81, "c": 4.727, "beta": 106.85}, "sites": [["Ag", "4e", 0.25, 0.25, 0], ["Au", "4h", 0, 0.1096, 0.5], ["P", "4i", 0.3171, 0, 0.0335], ["P", "8j", 0.1671, 0.3802, 0.681]], "relaxed_in": "r²SCAN", "starting_structure": "a calculated one, made by putting other elements into a structure from the Materials Project or the Crystallography Open Database and relaxing it with the learned potential PET-OMat"}, "values": {"bulk_modulus_GPa": 80.6, "shear_modulus_GPa": 25.5, "young_modulus_GPa": 69.3, "poisson_ratio": 0.36, "elastically_stable": true, "elastic_constants_GPa": {"C11": 209, "C12": 45.3, "C13": 57.0, "C22": 143, "C23": 66.8, "C33": 90.5, "C44": 37.4, "C55": 34.9, "C66": 6.5, "C15": -37.4, "C25": 0.1, "C35": -10.0, "C46": 3.6}, "density_g_per_cm3": 6.76, "hydrostatic_bulk_modulus_GPa": 74.6, "bulk_modulus_bounds_GPa": [74.6, 86.7], "shear_modulus_bounds_GPa": [17.1, 34.0], "universal_anisotropy_index": 5.1, "bulk_over_shear_modulus": 3.16, "young_moduli_along_x_y_z_GPa": [143, 91.4, 52.3], "linear_compressibilities_along_x_y_z_per_TPa": [3.12, 2.23, 8.06], "longitudinal_sound_speed_km_per_s": 4.12, "transverse_sound_speed_km_per_s": 1.94, "mean_sound_speed_km_per_s": 2.19, "debye_temperature_K": 242, "minimum_lattice_thermal_conductivity_W_per_m_K": 0.61}, "ground_state": {"method": "r²SCAN", "program": "dft", "energy_above_hull_meV_per_atom": 7, "magnetic_order": "none"}, "notes_on_the_results": {"notes": ["The crystal is so anisotropic that its polycrystal's shear modulus, and what follows from that, is only a rough guide.", "The remaining notes are on the crystal's structure and ground state.", "The crystal lies 7 meV per atom above another structure of this formula, one from our own calculations in space group C2/m too but with its atoms arranged differently.", "In r²SCAN, a gap as narrow as this crystal's is often half the real one, or less."]}, "run_times": {"this_property": ["r²SCAN relaxation in a fixed cell for the elastic constants, 8 runs (10 atoms, 2,016 k-points): from 2.4 min (5 steps) to 6.4 min (6 steps) on 16 vCPUs (AMD EPYC), summing to 34 min."]}}